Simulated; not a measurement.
{"formula": "CaMgSi2O6", "space_group": "C2/c", "property": "point defect", "of": {"defect": "Al on Mg's site"}, "method": {"name": "r²SCAN supercell at one k-point, searched from several starting structures in PBEsol, corrected for its size, and set against HSE06's band edges", "program": "VASP 6.6.1, with our DFT code for the band edges and the permittivity, and pydefect 0.10.1 for the correction", "known_error": "Twenty donors' levels were 0.15 eV from measured ones on average, but the seven deeper than 0.1 eV were 0.4 off and the worst 1.4; formation energies were 0.5 eV off for Schottky and Frenkel pairs, nearly all in halides, and a like calculation of neutral oxygen vacancies was 0.8 eV off."}, "notes": ["Charges from +1 to −1 were calculated, in a supercell of 80 atoms whose images lie 9.8 Å apart. There, at one mean-value k-point, away from Γ, VASP relaxed eleven defect structures with PBEsol, and then, with r²SCAN, the best at each charge that the defect held. A relaxation stops, often at its first step in the second functional, once it is predicted to gain under 4 meV more in the first or 8 meV in the second, and that gain is counted. One that runs out of steps may have up to 50 meV left. The size correction (after Kumagai and Oba) uses a static permittivity of 7.3 to 9.5 by axis.", "The remaining notes are on the crystal's structure and ground state.", "The gap in r²SCAN is typically 20 to 30% too narrow, by our tests."], "caution": "Some of these results are doubtful; see the notes after them.", "structure": {"cell": {"a": 9.759, "b": 8.907, "c": 5.26, "beta": 105.98}, "sites": [["Ca", "4e", 0, 0.1993, 0.25], ["Mg", "4e", 0, 0.5913, 0.25], ["Si", "8f", 0.2136, 0.0935, 0.7691], ["O", "8f", 0.1157, 0.4123, 0.1425], ["O", "8f", 0.1382, 0.2505, 0.6798], ["O", "8f", 0.1494, 0.0174, 0.0028]], "relaxed_in": "r²SCAN", "starting_structure": "a measured one from the Crystallography Open Database"}, "values": {"host_band_gap_eV": 7.01, "stable_charges": [1, -1], "further_charges_may_be_stable": true, "transition_levels": [{"charges": "+1/-1", "above_valence_band_eV": 5.96, "below_conduction_band_eV": 1.05}], "formation_energy_with_fermi_level_at_valence_band_top_eV": {"+1": -4.09, "-1": 7.83}, "formation_energy_with_fermi_level_in_mid_gap_eV": -0.59, "growth_for_these_energies": {"favours_the_defect": "most", "chemical_potentials_from_elements_at_0_K_eV": {"Al": -1.5, "Mg": -1.79}, "in_equilibrium_with": ["elemental Si", "solid SiO₂ from the Materials Project", "solid Al₂SiO₅ from the Materials Project", "solid Ca₃Al₂Si₃O₁₂ from the Materials Project"]}}, "ground_state": {"method": "r²SCAN", "program": "our DFT code", "energy_above_hull_meV_per_atom": 0, "magnetic_order": "none"}, "notes_on_the_results": {"notes": ["Aligned by the mean electrostatic potential, HSE06's valence-band top lies 0.84 eV below r²SCAN's, and its conduction-band bottom 0.22 eV above r²SCAN's, whose gap is 5.95 eV with the supercell's settings. Unless it is said below, a deep level stays put while those edges move, so its depth changes by that edge's shift.", "The level (+1/−1) takes more than one electron at once, but there the charge 0 lies 0.02 eV higher with its electron self-trapped (and its self-interaction taken out), so near that a negative U isn't shown.", "At a charge of +1, it has 6 O at 1.92 to 1.98 Å, where Mg had 6 O at 2.05 to 2.12 Å. At a charge of −1, it has 6 O at 1.85 to 2.02 Å, where Mg had 6 O at 2.05 to 2.12 Å, and 2 Si atoms have moved 0.6 to 0.7 Å off their sites.", "The following capture's numbers are only for information, and aren't settled, since one of its two states is never stable. At a charge of 0 the defect can capture a hole from the valence-band top, which frees 5.98 eV. The atoms then move, by 3.3 amu^½ Å in mass-weighted distance, and give 2.72 eV to phonons, so the emission peaks at 3.27 eV. Of that relaxation, 0.40 eV is the correction for the cell's size, mostly for the ions' polarisation beyond it. The motion and its forces are only those within the cell. By the forces that set off that motion, the phonons' mean energy is 66 meV, and so the Huang–Rhys factor is 41. That makes the band 1.00 eV wide at half its height in the cold, and 1.08 eV at 300 K. The two states' parabolas cross 0.98 eV up, which is the classical barrier to capture without light. Any error in HSE06's gap passes into these energies. This capture is at the level (+1/0), 5.98 eV above the valence-band top and 1.03 eV below the conduction-band bottom. That isn't among the levels above, since the state at a charge of 0 misses being stable by 0.02 eV where it comes nearest. In that state the electron traps itself. 26% of its orbital is on one Si, with 42% in all on two O and 11% on one Ca nearby. The Si's 4 bonds to O, of 1.59 to 1.68 Å, lengthen by between 0.05 and 0.11 Å. The Si moves 0.31 Å relative to those neighbours.", "At a charge of −1 the extra electrons spread widely from each of the search's usual starting structures that settled in PBEsol, whose conduction band lies too low. So four distorted starting structures were relaxed again at a k-point where that band lies 0.74 eV higher. The lowest structure that kept those electrons localised was relaxed in r²SCAN at the usual k-point, and kept them there too.", "With the Fermi level at the valence-band top, the formation energy is 1.89 eV at a charge of 0. By these runs that charge is never stable.", "O₂ is taken as no richer than at 1000 K and 1 bar, and all else is at 0 K. With the Fermi level less than 4.09 eV above the valence-band top its energy is below zero, so it would form until it had pushed the Fermi level back.", "Only the nearest neighbours are listed, so longer bonds may be left out. HSE06 often makes so wide a gap too narrow, by a few tenths of an eV or, in the widest, by over 2 eV, so levels may lie further from one edge or both than is given, and one just inside the true gap may be missed. The edges' error also passes into the formation energies of charged states, and of those with a shallow or localised carrier.", "The remaining notes are on the crystal's structure and ground state.", "Learned potentials relaxed some other structures of this formula and put them higher, and DFT didn't calculate them, so one may still be lower."]}, "run_times": {"this_property": ["Our DFT code, r²SCAN single point (20 atoms, 45 k-points): 6 s on 4 vCPUs (AMD EPYC).", "Our DFT code, HSE06 single point (20 atoms, 30 k-points): 35 s on 16 vCPUs (AMD EPYC).", "Our DFT code, r²SCAN single point with band energies (20 atoms, 90 k-points, bands at 4 k-points): 21 s on 4 vCPUs (AMD EPYC).", "Our DFT code, r²SCAN DFPT Γ-point phonons, permittivity and Born charges with their ground state (20 atoms, 45 k-points, further k-points of its own for the field's response): 82 s on 16 vCPUs (Intel Xeon).", "pydefect, finite-size charge corrections, 16 runs: 2 to 5 s each on 4 vCPUs (AMD EPYC), summing to 46 s.", "Its runs, timed or not, include those on the perfect crystal, and any on an element, but not those behind its hull of competing phases."]}}